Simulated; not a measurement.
{"formula": "Rb2CaNpO4", "space_group": "P2/m", "property": "electric field gradients and quadrupole couplings", "method": {"name": "r²SCAN+U (U = 1 eV on Np)", "program": "dft", "known_error": "In our tests on 74 crystals, none a known magnet or with a U, 83 quadrupole couplings lay typically 10% from the measured ones, but small ones can be far off, and in four salts with nearly degenerate d orbitals Fe's Mössbauer splittings were mostly 1.6 to 3 times too large."}, "notes": ["The gradients are for atoms at rest. Vzz is the tensor's principal value of largest size. A coupling is the size of eQVzz/h, for the isotope's tabulated quadrupole moment Q (Stone, IAEA, INDC(NDS)-0833, 2021). A site's number counts its element's sites in the structure's order.", "Spin–orbit coupling is left out, which can move the gradients at and beside Np. In our tests it moved some heavy elements' by next to nothing, and Bi's in Bi₂Se₃ by over half.", "The gradients are those of the magnetic state, whose order, uneven filling of the orbitals or slight distortion can give a site a gradient or an asymmetry that the structure's symmetry forbids. Where it makes a site's atoms differ, the largest is given. An NQR line leaves out the hyperfine field of that order, which would split it.", "The remaining notes are on the crystal's structure and ground state.", "The ground state's moments on neptunium are the spins alone, without the orbital moments that spin–orbit coupling brings. The real moments on neptunium, and their order, may be quite different, or they may vanish.", "With spin–orbit coupling a gap in r²SCAN+U is usually too narrow, so it needn't be nearer the real one than the gap without.", "r²SCAN+U can choose the wrong magnetic order, or give one to a crystal that really has none."], "caution": "The crystal's structure or ground state is in some doubt; see the notes after the results.", "structure": {"cell": {"a": 6.079, "b": 3.573, "c": 6.804, "beta": 107.28}, "sites": [["Rb", "1a", 0, 0, 0], ["Rb", "1e", 0.5, 0.5, 0], ["Ca", "1f", 0, 0.5, 0.5], ["Np", "1g", 0.5, 0, 0.5], ["O", "2m", 0.2488, 0, 0.6754], ["O", "2n", 0.2858, 0.5, 0.3192]], "relaxed_in": "r²SCAN+U (U = 1 eV on Np)", "starting_structure": "a calculated one from the Alexandria database"}, "values": {"sites": {"Rb1": {"Vzz_1e21_V_per_m2": -9.96, "asymmetry": 0.03, "Vzz_axis": "at 44° to its shortest bond (to O)", "isotope": "87Rb", "quadrupole_coupling_size_MHz": 32.2, "highest_NQR_line_MHz": 16.1}, "Rb2": {"Vzz_1e21_V_per_m2": -13.3, "asymmetry": 0.16, "Vzz_axis": "at 39° to its shortest bond (to O)", "isotope": "87Rb", "quadrupole_coupling_size_MHz": 42.9, "highest_NQR_line_MHz": 21.6}, "Ca": {"Vzz_1e21_V_per_m2": 3.3, "asymmetry": 0.2, "isotope": "43Ca", "quadrupole_coupling_size_MHz": 3.25, "highest_NQR_line_MHz": 0.694}, "Np": {"Vzz_1e21_V_per_m2": null}, "O1": {"Vzz_1e21_V_per_m2": 0.42, "asymmetry": 0.63, "isotope": "17O", "quadrupole_coupling_size_MHz": 0.259, "highest_NQR_line_MHz": 0.073}, "O2": {"Vzz_1e21_V_per_m2": -1.23, "asymmetry": 0.26, "isotope": "17O", "quadrupole_coupling_size_MHz": 0.759, "highest_NQR_line_MHz": 0.225}}}, "ground_state": {"method": "r²SCAN+U", "program": "dft", "energy_above_hull_meV_per_atom": 0, "magnetic_order": "ferromagnetic", "kind_of_order_is_decided_in_this_method": false}, "notes_on_the_results": {"notes": ["In 10²¹ V/m², Vzz comes out as +46.3 (asymmetry 0.18) at Np. That isn't given as a value, since the f shell may be partly filled, and this calculation can't be relied on for which of its orbitals are filled.", "The remaining notes are on the crystal's structure and ground state.", "The magnetic order is undecided, since the lowest states are too close to rank with confidence.", "The gap depends on the order: in r²SCAN+U and on the same k-points, another state, with opposed spins and no net moment, has a gap that is 0.07 eV wider.", "The electrons with a U may settle in several states, and this is the lowest that a search found in this cell."]}, "run_times": {"this_property": ["r²SCAN+U single point with electric field gradients (8 atoms, 288 k-points, spin-polarised): 31 s on 16 vCPUs (Intel Xeon)."]}}